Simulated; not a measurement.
{"formula": "K2RuBr2F4", "space_group": "C2/m", "property": "band gap", "method": {"name": "HSE06, without phonons or spin–orbit coupling", "program": "dft", "known_error": "In our one test on a magnet of a 4d or 5d metal HSE06's gap was about 2 eV wider than the measured one, and in 44 magnetic insulators of 3d metals it missed by 0.7 eV on average."}, "notes": ["The least direct gap is taken within one spin.", "Coordinates of k are in the reciprocal axes of the conventional cell.", "The remaining notes are on the crystal's structure and ground state.", "r²SCAN can choose the wrong magnetic order, or give one to a crystal that really has none."], "caution": "The crystal's structure or ground state is in some doubt; see the notes after the results.", "structure": {"cell": {"a": 10.687, "b": 6.451, "c": 7.172, "beta": 125.95}, "sites": [["K", "4i", 0.2581, 0, 0.8168], ["Ru", "2a", 0, 0, 0], ["Br", "4i", 0.2723, 0, 0.3514], ["F", "8j", 0.0568, 0.2079, 0.869]], "relaxed_in": "r²SCAN", "starting_structure": "a calculated one from the Alexandria database"}, "values": {"band_gap_eV": 1.84, "gap_type": "indirect", "valence_top_at": "zone-boundary point k = (1, 0, 0)", "conduction_bottom_at": "Γ", "least_direct_gap_eV": 1.95, "least_direct_gap_at": "zone-boundary point k = (1, 0, 0)"}, "ground_state": {"method": "r²SCAN", "program": "dft", "energy_above_hull_meV_per_atom": 25, "band_gap_eV": 0.42, "magnetic_order": "ferromagnetic", "kind_of_order_is_decided_in_this_method": false}, "notes_on_the_results": {"notes": ["Both edges belong to the minority spin.", "The remaining notes are on the crystal's structure and ground state.", "The crystal's relaxation began in space group I4/mmm with 9 atoms in the primitive cell, and didn't keep that symmetry.", "The magnetic order is undecided, since the lowest states are too close to rank with confidence.", "The gap depends on the order: in r²SCAN and on the same k-points, another state, with opposed spins and no net moment, has a gap that is 0.05 eV wider.", "The ground state leaves out spin–orbit coupling, which is strong on Ru, and can change or remove the moments, and with them the order and any gap."]}, "run_times": {"this_property": ["HSE06 single point with band energies (9 atoms, 45 k-points, bands at 5 k-points, spin-polarised): 39 s on 16 vCPUs (Intel Xeon)."]}}